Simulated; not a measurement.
{"formula": "Hf4Ta2C3As3", "space_group": "C2/c", "property": "Bader charges", "method": {"name": "r²SCAN, with Bader's analysis of the density", "program": "our DFT code", "known_error": "In our tests on over 100 crystals, our DFT code's and VASP's mean charges of an element differed by 0.01 e in the median, and by about 0.3 e at most, in perchlorates, where our DFT code's match a calculation with all the electrons."}, "notes": ["A Bader charge is not an oxidation state: in a salt it's usually smaller, and in an alloy it also counts how the atoms share the space.", "Our own script averages the atoms' charges, and gives any maximum of the density on a bond between two like atoms of a non-metal or metalloid to those atoms.", "Electrons between the atoms, as in an electride, count as an atom's unless the density has a maximum there.", "The values leave out spin–orbit coupling."], "structure": {"cell": {"a": 10.171, "b": 5.879, "c": 12.639, "beta": 105.53}, "sites": [["Hf", "8f", 0.117, 0.0808, 0.1008], ["Hf", "8f", 0.2151, 0.0846, 0.3992], ["Ta", "8f", 0.0536, 0.4156, 0.9077], ["C", "4c", 0.25, 0.25, 0], ["C", "8f", 0.0825, 0.2525, 0.5], ["As", "4e", 0, 0.9047, 0.25], ["As", "8f", 0.1607, 0.4225, 0.2496]], "relaxed_in": "r²SCAN", "starting_structure": "a calculated one from the Open Quantum Materials Database"}, "values": {"mean_charges_e": {"Hf": 1.84, "Ta": 1.61, "C": -2.14, "As": -1.38}, "mean_basin_volumes_Å3": {"Hf": 12.3, "Ta": 13.2, "C": 13.7, "As": 21.8}}, "ground_state": {"method": "r²SCAN", "program": "our DFT code", "energy_above_hull_meV_per_atom": 14, "magnetic_order": "none"}, "run_times": {"this_property": ["Our DFT code, r²SCAN single point with Bader charges (24 atoms, 288 k-points): 70 s on 16 vCPUs (Intel Xeon)."]}}